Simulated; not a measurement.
{"formula": "CsRbFeF6", "space_group": "I-4m2", "property": "band gap", "method": {"name": "HSE06, without phonons or spin–orbit coupling", "program": "dft", "known_error": "In our tests on 44 magnetic insulators of 3d metals, HSE06 missed the measured gap, mostly an edge of absorption, by 0.7 eV on average, and was usually too wide."}, "notes": ["HSE06 can hold up moments and open a false gap in a compound that is really a metal, as many with one d electron or a mixed valence are.", "Coordinates of k are in the reciprocal axes of the conventional cell.", "The remaining notes are on the crystal's structure and ground state.", "r²SCAN+U can choose the wrong magnetic order, or give one to a crystal that really has none.", "With a U, an order of the d orbitals can distort a crystal far more than it really does."], "caution": "The crystal's structure or ground state is in some doubt; see the notes after the results.", "values": {"band_gap_eV": 2.07, "gap_type": "direct", "valence_top_at": "zone-boundary point k = (0, 0, 1)", "conduction_bottom_at": "zone-boundary point k = (0, 0, 1)", "least_direct_gap_eV": 2.07, "sizes_of_the_largest_moments_within_atomic_spheres_μB": {"Fe": 3.26}}, "structure": {"cell": {"a": 6.358, "c": 8.325}, "sites": [["Cs", "2a", 0, 0, 0], ["Rb", "2b", 0, 0, 0.5], ["Fe", "2c", 0, 0.5, 0.25], ["F", "4f", 0, 0.5, 0.0377], ["F", "8h", 0.2093, 0.7093, 0.25]], "relaxed_in": "r²SCAN+U (U = 2.5 eV on Fe)", "starting_structure": "a guess, made by putting other elements into another crystal's structure, and relaxing or resizing it with learned potentials"}, "ground_state": {"method": "r²SCAN+U", "program": "dft", "energy_above_hull_meV_per_atom": 8, "band_gap_eV": 0.59, "magnetic_order": "ferromagnetic", "kind_of_order_is_decided_in_this_method": false}, "notes_on_the_results": {"notes": ["Both edges belong to the majority spin.", "The remaining notes are on the crystal's structure and ground state.", "The crystal's relaxation began in space group F-43m with 9 atoms in the primitive cell, and didn't keep that symmetry.", "The magnetic order is undecided, since the lowest states are too close to rank with confidence.", "The gap depends on the order: in r²SCAN+U and on the same k-points, another state, with opposed spins and no net moment, has a gap that is 0.17 eV wider."]}, "run_times": {"this_property": ["HSE06 single point with band energies (9 atoms, 75 k-points, bands at 4 k-points, spin-polarised): 93 s on 16 vCPUs (Intel Xeon)."]}}